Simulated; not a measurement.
{"formula": "TiPd2Pt", "space_group": "Amm2", "property": "plasma frequency and Fermi velocity", "method": {"name": "r²SCAN", "program": "The DFT code and BoltzTraP2 26.3.1", "known_error": "In our tests on 28 metals, its plasma frequencies missed the measured ones by 13% in the median and were mostly too high, most of all in the magnets Fe and FeSn, at 1.7 and 2.6 times the measured."}, "notes": ["BoltzTraP2 interpolated the bands from 295 irreducible k-points. The sums over the Fermi surface are at 300 K, without spin–orbit coupling. The plasma frequency is Drude's, unscreened. All electrons are taken to have one mean free path λ, which isn't calculated. Correlations that make electrons heavier are left out."], "values": {"plasma_frequency_eV": 2.45, "rms_fermi_velocity_1e5_m_per_s": 3.41, "resistivity_times_mean_free_path_1e-16_ohm_m2": 36.1, "lowest_plasma_frequency_eV": 2.4, "highest_plasma_frequency_eV": 2.54, "resistivity_times_mean_free_path_along_best_axis_1e-16_ohm_m2": 30.3, "resistivity_times_mean_free_path_along_worst_axis_1e-16_ohm_m2": 41.6}, "structure": {"cell": {"a": 4.48, "b": 5.544, "c": 9.57}, "sites": [["Ti", "2a", 0, 0, 0], ["Ti", "2b", 0.5, 0, 0.3288], ["Pd", "2a", 0, 0, 0.4972], ["Pd", "2b", 0.5, 0, 0.8302], ["Pd", "4d", 0, 0.2492, 0.2491], ["Pt", "4e", 0.5, 0.2494, 0.0793]], "relaxed_in": "r²SCAN", "starting_structure": "a calculated one from the Alexandria database"}, "ground_state": {"method": "r²SCAN", "program": "dft", "energy_above_hull_meV_per_atom": 15, "magnetic_order": "none"}, "notes_on_the_results": {"notes": ["The plasma frequency is 2.54 eV along b, 2.42 along c and 2.40 along a, with a root mean square of 2.45. On their own k-mesh, these sums have 0.29 states per eV and atom at the Fermi level.", "The resistivity times λ is 30.3 × 10⁻¹⁶ Ω m² along a, 38.4 along b and 41.6 along c, with a harmonic mean of 36.1."]}, "run_times": {"this_property": ["r²SCAN single point with band energies (8 atoms, 360 k-points, bands at 120 k-points): 29 s on 4 vCPUs (AMD EPYC).", "r²SCAN single point with band energies, 2 runs (8 atoms, 360 k-points): 16 s (bands at 295 k-points) and 17 s (bands at 320 k-points) on 16 vCPUs (AMD EPYC).", "BoltzTraP2, band interpolation and Boltzmann transport, 2 runs (8 atoms, 5 bands): 5 s (120 irreducible k-points) and 6 s (295 irreducible k-points) on 4 vCPUs (AMD EPYC).", "Together these used 11 vCPU-minutes."]}}